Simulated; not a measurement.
{"formula": "Y2HfN3", "space_group": "P-3m1", "property": "plasma frequency and Fermi velocity", "method": {"name": "r²SCAN", "program": "The DFT code and BoltzTraP2 26.3.1", "known_error": "In our tests on 28 metals, its plasma frequencies missed the measured ones by 13% in the median and were mostly too high, most of all in the magnets Fe and FeSn, at 1.7 and 2.6 times the measured."}, "notes": ["BoltzTraP2 interpolated the bands from 303 irreducible k-points. The sums over the Fermi surface are at 300 K, without spin–orbit coupling. The plasma frequency is Drude's, unscreened. All electrons are taken to have one mean free path λ, which isn't calculated. Correlations that make electrons heavier are left out."], "structure": {"cell": {"a": 3.346, "c": 8.304}, "sites": [["Y", "2d", "1/3", "2/3", 0.3306], ["Hf", "1a", 0, 0, 0], ["N", "1b", 0, 0, 0.5], ["N", "2d", "1/3", "2/3", 0.8531]], "relaxed_in": "r²SCAN", "starting_structure": "a calculated one from the Open Quantum Materials Database"}, "values": {"plasma_frequency_eV": 5.17, "rms_fermi_velocity_1e5_m_per_s": 8.79, "resistivity_times_mean_free_path_1e-16_ohm_m2": 16.5, "lowest_plasma_frequency_eV": 4.45, "highest_plasma_frequency_eV": 5.49, "resistivity_times_mean_free_path_along_best_axis_1e-16_ohm_m2": 14.8, "resistivity_times_mean_free_path_along_worst_axis_1e-16_ohm_m2": 21.5}, "ground_state": {"method": "r²SCAN", "program": "dft", "energy_above_hull_meV_per_atom": 9, "magnetic_order": "none"}, "notes_on_the_results": {"notes": ["The plasma frequency is 5.49 eV in the ab plane and 4.45 along c, with a root mean square of 5.17.", "The resistivity times λ is 14.8 × 10⁻¹⁶ Ω m² in the ab plane and 21.5 along c, with a harmonic mean of 16.5."]}, "run_times": {"this_property": ["r²SCAN single point with band energies, 3 runs (6 atoms, 576 k-points): from 13 s (bands at 119 k-points) to 20 s (bands at 320 k-points) on 4 vCPUs (AMD EPYC), summing to 49 s.", "BoltzTraP2, band interpolation and Boltzmann transport, 2 runs (6 atoms, 2 bands): 7 s (119 irreducible k-points) and 7 s (303 irreducible k-points) on 4 vCPUs (Intel Xeon).", "Together these used 4.2 vCPU-minutes."]}}